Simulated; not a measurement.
{"formula": "SiC", "space_group": "P6_3mc", "property": "a dopant's or impurity's charge states, levels and formation energy", "of": {"defect": "P on Si's site", "site": ["Si", "2a", 0, 0, 0]}, "series": ["Guests on Si's site in SiC (P6_3mc)", "P on Si's site in different crystals"], "results": {"r²SCAN": {"method": {"name": "r²SCAN supercell at one k-point, searched from several starting structures in PBEsol, corrected for its size, and set against HSE06's band edges, with the energies of the states that are stable or nearly so from a larger supercell of 184 atoms", "program": "VASP 6.6.1 for the supercells and the alignment of the band edges, and our DFT code for the host's permittivities, gap in HSE06 and competing phases, with our own scripts for the search, the relaxations and the size correction", "known_error": "As it's run here, 16 levels of single donors were 0.12 eV from measured ones on average, or 39% of their mean depth. It gave no value for 4 more, which may be the harder ones. The tests of the method as it's run here weren't blind: the calculation, and our rules for which values count, were refined after results on those cases had been seen, though nothing was fitted to them. With earlier builds and no larger supercell, a blind test missed our pass mark on 20 donors, whose depths were 0.15 eV from measured ones on average (75% of the mean depth). Formation energies were checked only for 8 interstitial 3d metals in Si, and were 0.43 eV (16%) from measured ones on average, and mostly too low.", "formation_energies": "They are VASP's, all raised by 0.03 eV, which is our DFT code's difference from it on single points at a charge of +1, each with its own elements. That is because VASP's PAW files here are lighter."}, "values": {"host_band_gap_in_HSE06_eV": 3.14, "stable_charges": [1, 0], "transition_levels": [{"charges": "+1/0", "rests_on": "a hydrogen-like model with r²SCAN's band mass", "above_valence_band_eV": 3.09, "below_conduction_band_eV": 0.05, "kind": "shallow donor"}], "formation_energy_with_fermi_level_at_valence_band_top_eV": {"+1": -1.34, "0": 1.75}, "formation_energy_with_fermi_level_in_mid_gap_eV": 0.23, "growth_for_these_energies": {"favours_the_defect": "most", "chemical_potentials_from_elements_at_0_K_eV": {"P": 0.0, "Si": -0.59}, "in_equilibrium_with": ["elemental C", "elemental P"]}}, "bader_charges": {"method": "Bader's partition of r²SCAN's density in our DFT code, on VASP's structures and spins, in units of e. They are usually much smaller than formal charges.", "by_the_cell's_charge": {"+1": {"guest": 2.56, "atom_that_it_replaces": 2.9, "nearest_neighbours": [{"element": "C", "count": 4, "mean_charge": -2.63, "in_the_perfect_crystal": -2.89}]}}}, "second_code": {"method": "Our DFT code repeated the stable states in r²SCAN as single points on VASP's structures and spins, with its own PAW files and its own energies of the elements. It then searched each for a lower electronic state, with the spin free and the atoms held. The structures, the band edges, any change in a larger supercell and any hydrogen-like estimate are taken from the first calculation, so those aren't checked.", "formation_energy_from_the_elements_in_mid_gap": {"VASP_eV": 0.79, "dft_eV": 0.82, "difference_as_percent": 4.1}, "search_by_charge": {"+1": "It found no state more than 0.05 eV lower."}}}, "HSE06": {"method": {"name": "HSE06 supercell at one k-point, with the atoms relaxed from where r²SCAN left them after a search in PBEsol, and corrected for its size, with r²SCAN's changes of energy in a larger supercell of 184 atoms", "program": "Our DFT code, after the semilocal runs in VASP 6.6.1, with our own scripts for the search, the relaxations and the size correction", "known_error": "As it's run here, 19 levels of single donors were 0.10 eV from measured ones on average, or 32% of their mean depth. It gave no value for 1 more, which may be the harder ones. The tests of the method as it's run here weren't blind: the calculation, and our rules for which values count, were refined after results on those cases had been seen, though nothing was fitted to them. With an earlier build of VASP, no larger supercell and the atoms held, a blind test missed our pass mark on 20 donors, whose depths were 0.13 eV from measured ones on average (59% of the mean depth)."}, "values": {"host_band_gap_eV": 3.14, "stable_charges": [1, 0], "transition_levels": [{"charges": "+1/0", "rests_on": "a hydrogen-like model with r²SCAN's band mass", "above_valence_band_eV": 3.09, "below_conduction_band_eV": 0.05, "kind": "shallow donor"}]}}, "DD-RSH-CAM": {"method": {"name": "DD-RSH-CAM supercell at one k-point, with the atoms relaxed from where r²SCAN left them after a search in PBEsol, and corrected for its size, with r²SCAN's changes of energy in a larger supercell of 184 atoms", "program": "Our DFT code, after the semilocal runs in VASP 6.6.1, with our own scripts for the search, the relaxations and the size correction", "known_error": "As it's run here, 20 levels of single donors were 0.15 eV from measured ones on average, or 50% of their mean depth, and mostly too deep. The tests of the method as it's run here weren't blind: the calculation, and our rules for which values count, were refined after results on those cases had been seen, though nothing was fitted to them. With an earlier build of VASP, no larger supercell and the atoms held, a blind test missed our pass mark on 17 donors, whose depths were 0.19 eV from measured ones on average (79% of the mean depth)."}, "values": {"host_band_gap_eV": 3.34, "stable_charges": [1, 0], "transition_levels": [{"charges": "+1/0", "rests_on": "a hydrogen-like model with r²SCAN's band mass", "above_valence_band_eV": 3.29, "below_conduction_band_eV": 0.05, "kind": "shallow donor"}]}}}, "agreement": "The functionals r²SCAN, HSE06 and DD-RSH-CAM agree that this defect can turn positive (a donor level), and that it is stable at a charge of +1 and 0. A level counts here however deep it is, and needn't dope the crystal. The one level that can be compared is (+1/0): r²SCAN, HSE06 and DD-RSH-CAM make it shallow by the same hydrogen-like model, and differ by 1% of the gap. These results aren't independent: the hybrids start from r²SCAN's structures and spins, or from each other's, and try no other charge, and r²SCAN takes HSE06's band edges.", "formation_energy_from_the_elements_in_mid_gap": {"about": "The guest comes from its element at 0 K, and any atom that it replaces returns to its own, so no compound limits their chemical potentials. The Fermi level is in the middle of HSE06's gap, and each method has its own lowest charge there. The elements have r²SCAN's structures and magnetic orders in each method, but for weak moments and moves worth under 0.05 eV, and any change that r²SCAN found in a larger supercell is added in each. Unless it's noted otherwise, the r²SCAN and rev-vdW-DF2 values are VASP's, shifted by our DFT code's difference from it on single points in r²SCAN. The HSE06 value comes from the same code and supercells as its levels, with no dispersion forces. The rev-vdW-DF2 value comes from single points in VASP on r²SCAN's structures and spins, at each charge within 0.5 eV of the lowest in r²SCAN. HSE06's and rev-vdW-DF2's formation energies haven't been checked against measurements.", "r²SCAN": {"program": "VASP, shifted towards our DFT code", "charge": 1, "energy_eV": 0.82}, "HSE06": {"program": "our DFT code", "charge": 1, "energy_eV": 0.83, "by_charge_with_fermi_level_at_valence_band_top_eV": {"+1": -0.74}}, "rev-vdW-DF2": {"program": "VASP, shifted towards our DFT code", "charge": 1, "energy_eV": 0.87}, "agreement": {"on_the_sign": "they agree", "spread_eV": 0.05, "spread_as_percent_of_the_mean_size": 6}}, "explaining_quantities": {"about": "These are for the first supercell, and the charges that came out stable, except those whose energy is only an estimate. Each functional relaxes from the last one's structure, and stops once it's predicted to gain under 8 meV more (16 in r²SCAN, after its first step), so distances may be a few hundredths of an Å off its own minimum, or still the last one's. One k-point can split bonds that should be equal, by as much as 6% for a soft centre in a narrow gap, and so a splitting of that size doesn't show a real distortion. A guest's move off its site may be false too. Orbitals are Kohn–Sham ones at the supercell's one k-point, which misses the band edges, and count from that functional's own valence-band top with no correction for the cell's charge, so they aren't transition levels. The nearest atoms needn't all be bonded.", "host_band_edges_on_r²SCAN's_structure_with_the_mean_potentials_aligned": {"r²SCAN": {"valence_band_top_eV": 0.0, "conduction_band_bottom_eV": 2.61}, "HSE06": {"valence_band_top_eV": -0.48, "conduction_band_bottom_eV": 2.66}}, "host_static_permittivity_in_r²SCAN_principal_values": [9.8, 9.8, 10.4], "r²SCAN": {"moments_and_shares": "within VASP's atomic spheres", "nearest_atoms_of_the_replaced_atom_Å": {"C": [1.88, 1.88, 1.88, 1.89]}, "by_charge": {"+1": {"no_atom_moved_in_this_functional": true, "nearest_atoms_Å": {"C": [1.81, 1.82, 1.82, 1.82]}, "guest_off_its_site_Å": 0.0, "largest_move_of_a_host_atom_Å": 0.07, "the_cell's_moment_μB": 0, "highest_filled_orbital": {"eV": -0.2, "percent_on_the_guest": 0}, "lowest_empty_orbital": {"eV": 2.93, "percent_on_the_guest": 3}}}}, "HSE06": {"moments_and_shares": "Hirshfeld's and Voronoi's, in our DFT code", "nearest_atoms_of_the_replaced_atom_Å": {"C": [1.88, 1.88, 1.88, 1.89]}, "by_charge": {"+1": {"no_atom_moved_in_this_functional": true, "nearest_atoms_Å": {"C": [1.81, 1.82, 1.82, 1.82]}, "guest_off_its_site_Å": 0.0, "largest_move_of_a_host_atom_Å": 0.07, "the_cell's_moment_μB": 0, "highest_filled_orbital": {"eV": -0.21, "percent_on_the_guest": 0}, "lowest_empty_orbital": {"eV": 3.47, "percent_on_the_guest": 2}}}}, "DD-RSH-CAM": {"moments_and_shares": "Hirshfeld's and Voronoi's, in our DFT code", "nearest_atoms_of_the_replaced_atom_Å": {"C": [1.88, 1.88, 1.88, 1.89]}, "by_charge": {"+1": {"no_atom_moved_in_this_functional": true, "nearest_atoms_Å": {"C": [1.81, 1.82, 1.82, 1.82]}, "guest_off_its_site_Å": 0.0, "largest_move_of_a_host_atom_Å": 0.07, "the_cell's_moment_μB": 0, "highest_filled_orbital": {"eV": -0.21, "percent_on_the_guest": 0}, "lowest_empty_orbital": {"eV": 3.68, "percent_on_the_guest": 1}}}}}, "structure": {"host": {"relaxed_in": "r²SCAN", "relaxed_by": "our DFT code", "cell": {"a": 3.078, "c": 10.077}, "sites": [["Si", "2a", 0, 0, 0], ["Si", "2b", "1/3", "2/3", 0.2501], ["C", "2a", 0, 0, 0.1874], ["C", "2b", "1/3", "2/3", 0.4381]], "starting_structure": "a calculated one from the Alexandria database"}, "defect_in_r²SCAN": {"supercell_vectors_Å": [[0.0, 0.0, 10.077], [9.233, 5.331, 0.0], [0.0, 10.662, 0.0]], "the_16_nearest_atoms_from_the_guest_by_charge_Å": {"+1": [["C", -1.48, 0.86, -0.6], ["C", 0.0, -1.71, -0.6], ["C", 1.49, 0.86, -0.6], ["C", 0.0, 0.0, 1.82], ["Si", 1.55, -2.66, 0.01], ["Si", 1.53, 2.68, 0.01], ["Si", -3.08, -0.01, 0.01], ["Si", 3.08, -0.01, 0.01], ["Si", -1.53, 2.68, 0.01], ["Si", -1.55, -2.66, 0.01], ["Si", 1.55, -0.9, 2.51], ["Si", 0.0, 1.79, 2.51], ["Si", -1.56, -0.9, 2.51], ["Si", -1.53, 0.88, -2.53], ["Si", 0.0, -1.77, -2.53], ["Si", 1.53, 0.88, -2.53]]}}}, "notes": {"on all the methods": ["Charges from +1 to −1 were calculated, in a supercell of 96 atoms whose images lie 10.1 Å apart. There, at one mean-value k-point, away from Γ, VASP relaxed 27 defect structures with PBEsol, and then, with r²SCAN, the best at each charge that the defect held. A relaxation stops, often at its first step in the second functional, once it is predicted to gain under 4 meV more in the first or 8 meV in the second (16 after its first step), and that gain is counted. One that runs out of steps may have up to 50 meV left. The size correction (after Kumagai and Oba) uses a static permittivity of 9.8 to 10.4 by axis. Of the structures in PBEsol, 4 began from random distortions on the reported site, at a charge of +1. Where PBEsol left other forms near the best there, the lowest few were relaxed in r²SCAN too. Last, one in PBEsol began from the best structure of a nearby charge. That stage found no clearly lower state that is counted. Each of two sites of Si had its own search through the charges. The numbers here are for the site Si1, on which the defect costs least in r²SCAN, to within 0.05 eV, at a charge of +1.", "At a charge of +1, it has 4 C at 1.82 Å, where Si had 4 C at 1.88 Å.", "At a charge of −1 the extra electrons spread widely from each of the search's usual starting structures that settled in PBEsol, whose conduction band lies too low. So four distorted starting structures were relaxed again at a k-point where that band lies 0.77 eV higher. The lowest structure that kept those electrons localised was relaxed in r²SCAN at the usual k-point, and kept them there too.", "The levels on the other site are only for information, and are from r²SCAN's energies in the first supercell, counted from HSE06's valence-band top. On Si2 it costs 0.05 eV more in mid-gap, and has (+1/0) shallow, about 0.048 eV from the conduction-band bottom by a hydrogen-like model.", "Only the nearest neighbours are listed, so longer bonds may be left out.", "An element's sites are numbered in the order in which the structure lists them.", "Every value leaves out spin–orbit coupling, which in r²SCAN hardly changes the host's gap.", "The host was relaxed with its symmetry kept. On a coarser k-mesh that both codes took, VASP's gap with the supercell's PAW files differs from our DFT code's in HSE06 by +0.004 eV (+0.1%), and in DD-RSH-CAM by +0.027 eV (+0.8%).", "DD-RSH-CAM's share of exact exchange comes from the electronic permittivity in r²SCAN, and wasn't made self-consistent. Fitted to the screening in the random-phase approximation on r²SCAN's bands, its inverse range is 1.45 Å⁻¹.", "The search can still miss a lower structure. In 91 settled defects of a random sample, twelve further random starting structures at each charge that they held lowered the least energy at some Fermi level by over 0.1 eV in 11, in r²SCAN's first supercell. The median of those falls was 0.4 eV (17% of the gap), and the largest 1.9 eV. Counting unstable charges too, 27 of 424 states fell by over 0.1 eV. This record's values include no such further random structures.", "To scale any error here, 0.1 eV is 3.2% of this crystal's gap in HSE06. The tests and other runs of ours that the methods' notes cite mostly used earlier builds of the programs."], "on r²SCAN": ["Aligned by the mean electrostatic potential, HSE06's valence-band top lies 0.48 eV below r²SCAN's, and its conduction-band bottom 0.05 eV above r²SCAN's, whose gap is 2.61 eV with the supercell's settings. Unless it is said below, a deep level stays put while those edges move, so its depth changes by that edge's shift.", "With r²SCAN, VASP also relaxed the states that are stable or nearly so in a larger supercell, of 184 atoms whose images lie 13.0 Å apart, and corrected them likewise. That changed their energies by −0.01 eV at +1. The results include those changes, while the structures are the first cell's. Any other charge takes the change of the nearest one that was repeated. Counting from the valence-band top, the first cell alone gave (+1/0) shallow, about 0.048 eV from the conduction-band bottom by a hydrogen-like model.", "The level (+1/0) is shallow: no deeper state of its electron was found by a search that began in PBEsol, and a hydrogen-like model with a calculated band mass of 0.35 free-electron masses binds it by roughly 0.048 eV.", "With the Fermi level at the valence-band top, the formation energy is 5.81 eV at a charge of −1. By these runs that charge is never stable, and in a larger cell the defect may not keep it.", "With the Fermi level less than 1.34 eV above the valence-band top its energy is below zero, so it would form until it had pushed the Fermi level back.", "HSE06 often makes so wide a gap too narrow, by a few tenths of an eV or, in the widest, by over 2 eV, so levels may lie further from one edge or both than is given, and one just inside the true gap may be missed. The edges' error also passes into the formation energies of charged states, and of those with a shallow or localised carrier.", "The chemical potentials rest on energies at 0 K in r²SCAN, by our DFT code, of the elements, the host and any competing phases, each relaxed within its symmetry and searched for lower magnetic states in small cells. Those phases were picked from lists of known and predicted crystals by earlier calculations and learned potentials' estimates, so one may have been missed. Unmeasured cells that seem to be only the host with a little of the guest weren't counted."], "on HSE06": ["Our DFT code then relaxed the perfect cell and three of the defect's structures in HSE06, on the same lattice. The perfect cell's atoms hardly moved. The valence-band top and the gap of 3.14 eV are HSE06's by our DFT code for the crystal's own cell, whose atoms were relaxed likewise, but on a k-mesh and with its symmetry kept. That hardly changed the gap.", "At each structure's end our DFT code searched for a lower electronic state, with the net spin free. The atoms were held in that search, so it can miss a state that is lower only once they have moved. For the states that count it found none more than 0.03 eV lower.", "With r²SCAN, VASP also relaxed the states that are stable or nearly so in a larger supercell, of 184 atoms whose images lie 13.0 Å apart, and corrected them likewise. That changed their energies by −0.01 eV at +1. HSE06 wasn't run in that cell, and its energies at those charges are given the same changes. Any other charge takes the change of the nearest one that was repeated.", "As the Fermi level rises through the gap, the defect's charge goes from +1 to 0. (+1/0) is shallow: no deeper state of its electron was found, and a hydrogen-like model with a calculated band mass of 0.35 free-electron masses binds it by roughly 0.048 eV. No negative state was found to be stable in the gap (though the crossing (+1/−1) lies only 0.41 eV inside the conduction band).", "Counting from the valence-band top, the study from r²SCAN's energies, in the same gap, has (+1/0) shallow, about 0.048 eV from the conduction-band bottom by a hydrogen-like model.", "In HSE06 some of the charge is in a band at a charge of 0, so that state is left out.", "The defect's own relaxation in HSE06 gained 0.00 eV at +1 and 0.01 eV at −1.", "These further numbers aren't settled. A state at a charge of 0 isn't counted, since some of the charge is in a band. If it is counted, then by HSE06's own states, at +1, 0 and −1, (+1/0) lies 0.05 eV inside the conduction band. The energy of so spread an electron depends on the cell. At its one k-point, the perfect crystal's lowest empty level lies 0.40 eV above the conduction-band bottom, and the electron gains up to 0.13 eV by exchange with itself.", "A shallow level's depth isn't the hybrid's own, since the model takes the mass and permittivity that the study in r²SCAN used. HSE06 often makes so wide a gap too narrow, by a few tenths of an eV or, in the widest, by over 2 eV, so levels may lie further from one edge or both than is given, and one just inside the true gap may be missed."], "on DD-RSH-CAM": ["Our DFT code then relaxed the perfect cell and three of the defect's structures in DD-RSH-CAM, on the same lattice. The perfect cell's atoms hardly moved. The valence-band top and the gap of 3.34 eV are DD-RSH-CAM's by our DFT code for the crystal's own cell, whose atoms were relaxed likewise, but on a k-mesh and with its symmetry kept. That hardly changed the gap. DD-RSH-CAM's share of exact exchange falls from 100% at short range to 15% at long range, which is the inverse of the crystal's electronic permittivity, and is half way between at 0.3 Å.", "At each structure's end our DFT code searched for a lower electronic state, with the net spin free. The atoms were held in that search, so it can miss a state that is lower only once they have moved. For the states that count it found none more than 0.03 eV lower.", "With r²SCAN, VASP also relaxed the states that are stable or nearly so in a larger supercell, of 184 atoms whose images lie 13.0 Å apart, and corrected them likewise. That changed their energies by −0.01 eV at +1. DD-RSH-CAM wasn't run in that cell, and its energies at those charges are given the same changes. Any other charge takes the change of the nearest one that was repeated.", "As the Fermi level rises through the gap, the defect's charge goes from +1 to 0. (+1/0) is shallow: no deeper state of its electron was found, and a hydrogen-like model with a calculated band mass of 0.35 free-electron masses binds it by roughly 0.048 eV. No negative state was found to be stable in the gap (though the crossing (+1/−1) lies only 0.33 eV inside the conduction band).", "Counting from the valence-band top, the study from r²SCAN's energies, in HSE06's gap of 3.1 eV, has (+1/0) shallow, about 0.048 eV from the conduction-band bottom by a hydrogen-like model.", "At a charge of −1 it can rearrange, but the best such structure that was found misses being stable by 0.71 eV where it comes nearest: it has 3 C at 1.81 Å, where Si had 4 C at 1.88 Å (of which 1 C is now 2.41 Å away), and lies 0.5 Å off the site.", "In DD-RSH-CAM some of the charge is in a band at a charge of 0, so that state is left out.", "The defect's own relaxation in DD-RSH-CAM gained 0.00 eV at +1 and 0.01 eV at −1.", "These further numbers aren't settled. A state at a charge of 0 isn't counted, since some of the charge is in a band. If it is counted, then by DD-RSH-CAM's own states, at +1, 0 and −1, (+1/0) lies 0.09 eV below the conduction-band bottom. The energy of so spread an electron depends on the cell. At its one k-point, the perfect crystal's lowest empty level lies 0.41 eV above the conduction-band bottom, and the electron gains up to 0.27 eV by exchange with itself.", "A shallow level's depth isn't the hybrid's own, since the model takes the mass and permittivity that the study in r²SCAN used."]}, "run_times": ["HSE06 single point, with a search for lower states, in our DFT code (96 atoms): 147 s on 8 vCPUs (AMD EPYC).", "HSE06 relaxation, with a search for lower states, in our DFT code, 4 runs (96 atoms): 65 to 407 s each on 8 vCPUs (AMD EPYC).", "HSE06 band edges of the host in our DFT code, 2 runs (8 atoms): 6 to 9 s each on 16 vCPUs (AMD EPYC).", "HSE06 relaxation of the host's own cell in our DFT code (8 atoms): 11 s on 8 vCPUs (AMD EPYC).", "DD-RSH-CAM single point, with a search for lower states, in our DFT code (96 atoms): 237 s on 8 vCPUs (AMD EPYC).", "DD-RSH-CAM relaxation, with a search for lower states, in our DFT code, 4 runs (96 atoms): 75 to 437 s each on 8 vCPUs (AMD EPYC).", "DD-RSH-CAM band edges of the host in our DFT code, 2 runs (8 atoms): 7 to 9 s each on 16 vCPUs (AMD EPYC).", "DD-RSH-CAM relaxation of the host's own cell in our DFT code (8 atoms): 19 s on 8 vCPUs (AMD EPYC).", "HSE06 single point of a reference in our DFT code, 2 runs (2 to 4 atoms): 7 to 16 s each on 8 vCPUs (AMD EPYC).", "r²SCAN single point, with a search for lower states, in our DFT code, 2 runs (96 atoms): 39 to 48 s each on 8 vCPUs (AMD EPYC).", "r²SCAN single point of a reference in our DFT code, 2 runs (2 to 4 atoms): 2 to 3 s each on 8 vCPUs (AMD EPYC)."]}